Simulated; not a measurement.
{"formula": "Cs2MnSnCl6", "space_group": "Fm-3m", "property": "relaxed structure and formation energy", "method": {"name": "r²SCAN+U+rVV10 (U = 1.7 eV on Mn)", "program": "dft", "known_error": "On oxides and halides with a U in our tests, it missed measured formation enthalpies by 0.03 eV per atom and volumes by 2% on average. Its competing phases and elements may have used any of our builds. Put on one zero, their energies agreed within 0.13 meV per atom in nine of ten, but about one magnetic run in fifty ended in another state."}, "notes": ["A learned potential took the relaxation's first steps, and DFT finished it. No distortion of lower symmetry was looked for, except any that an order of spins or orbitals brings, so the crystal may be unstable against one.", "The values with spin–orbit coupling rest on a further run, with no atom moved and the spins started along c. All the others leave it out.", "The hull is built from a list of measured and predicted phases of these elements, in the same method. Most of those were relaxed by a learned potential and then loosely by DFT, which in a few left the potential's cell as it was.", "The energies of the metals with a U, and of O₂, F₂ and Cl₂, each have a shift that is fitted to measured formation enthalpies.", "The formation energy is relative to bcc Cs, Mn's fitted energy, grey Sn and Cl₂'s fitted energy.", "Our list of phases has no other structure of this formula, so none was compared.", "Its gap is called direct or indirect in the zone of the magnetic cell, which is twice as large as the crystal's primitive cell and folds its bands.", "In our tests on five chlorides and bromides, the gap in r²SCAN with a U was up to 1.5 eV too narrow.", "r²SCAN+U+rVV10 can choose the wrong magnetic order, or give one to a crystal that really has none."], "structure": {"cell": {"a": 10.604}, "sites": [["Cs", "8c", 0.25, 0.25, 0.25], ["Mn", "4a", 0, 0, 0], ["Sn", "4b", 0.5, 0.5, 0.5], ["Cl", "24e", 0.2379, 0, 0]], "relaxed_in": "r²SCAN+U+rVV10 (U = 1.7 eV on Mn)", "before_relaxation": {"source": "a calculated one from the Open Quantum Materials Database", "space_group": "Fm-3m", "cell": {"a": 10.674}, "sites": [["Cs", "8c", 0.25, 0.25, 0.25], ["Mn", "4a", 0, 0, 0], ["Sn", "4b", 0.5, 0.5, 0.5], ["Cl", "24e", 0.2368, 0, 0]]}}, "values": {"formation_energy_eV_per_atom": -1.804, "energy_above_hull_meV_per_atom": 15, "band_gap_eV": 2.85, "gap_is_direct": false, "least_direct_gap_eV": 2.94, "density_g_per_cm3": 3.63, "volume_Å3_per_atom": 29.81, "magnetic_order": "antiferromagnetic", "kind_of_order_is_decided_in_this_method": true, "net_moment_μB_per_formula_unit": 0.0, "formation_energy_with_spin_orbit_eV_per_atom": -1.801, "band_gap_with_spin_orbit_eV": 2.81, "dimensions_of_bonding": 3, "is_polar": false, "nearest_neighbours_Å": {"Mn–Cl": 2.52, "Sn–Cl": 2.78, "Cs–Cl": 3.75}, "neighbours": {"Cs": "12 Cl at 3.75 Å [CsCl₁₂ cuboctahedron]", "Mn": "6 Cl at 2.52 Å [MnCl₆ octahedron]", "Sn": "6 Cl at 2.78 Å [SnCl₆ octahedron]", "Cl": "1 Mn at 2.52 Å, 1 Sn at 2.78 Å (Mn–Cl–Sn 180°) and 4 Cs at 3.75 Å"}, "lowest_mixture_of_other_formulas": [{"formula": "CsMnCl3", "space_group": "R-3m", "share_of_atoms": 0.5, "formation_energy_eV_per_atom": -1.982, "structure_is_from": "the Materials Project"}, {"formula": "CsSnCl3", "space_group": "P2_1/c", "share_of_atoms": 0.5, "formation_energy_eV_per_atom": -1.657, "structure_is_from": "the Materials Project"}], "energy_above_that_mixture_meV_per_atom": 15}, "notes_on_the_results": {"notes": ["Through its 6 Cl, Mn shares corners with 6 Sn. Through its 6 Cl, Sn shares corners with 6 Mn. That count leaves out Cs.", "Occupations of the d shells' natural orbitals, out of 1 for each spin, with U = 1.7 eV on Mn: Mn, majority 1.00 × 3, 0.99 × 2 and minority 0.10 × 2, 0.03 × 3."]}, "run_times": {"relaxation_and_ground_state": ["The learned potential PET-OMat, first guess at the structure, which DFT may not use (10 atoms): 9 s on 4 vCPUs (AMD EPYC).", "r²SCAN+U+rVV10 single point, 7 runs (spin-polarised): from 6 s (10 atoms, 3×3×3 k-mesh, light settings) to 16 s (20 atoms, 16 k-points, light settings) on 4 vCPUs (Intel Xeon), summing to 75 s.", "r²SCAN+U+rVV10 single point (20 atoms, 64 k-points, spin-polarised): 18 s on 16 vCPUs (AMD EPYC).", "r²SCAN+U+rVV10 relaxation (10 atoms, 3×3×3 k-mesh, spin-polarised, 4 steps): 14 s on 4 vCPUs (Intel Xeon).", "r²SCAN+U+rVV10 single point (20 atoms, 64 k-points, spin-polarised): 64 s on 16 vCPUs (Intel Xeon).", "r²SCAN+U+rVV10 single point with band energies, 3 runs (20 atoms, spin-polarised): from 7 s (16 k-points, bands at 8 k-points) to 39 s (64 k-points, bands at 27 k-points) on 16 vCPUs, summing to 66 s.", "r²SCAN+U+rVV10+SOC single point with band energies (20 atoms, 16 k-points, bands at 8 k-points): 39 s on 16 vCPUs (Intel Xeon).", "Together these used 56 vCPU-minutes."]}}